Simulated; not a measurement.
{"material": "amorphous SiO₂/largely crystalline HfO₂ with an oxide layer of 75% Al and 25% V", "family": "dipole layers between amorphous silica and largely crystalline hafnia", "design": {"dopant": "V", "codopant": "Al", "share": 75}, "added_cations_1e14_per_cm2": {"Al": 5.44, "V": 1.81}, "method": "Learned potentials made this structure. NEP89 quenched the two films, and PET-MAD relaxed them, and then, with every mass set to 25 u, melted the middle of the stack at 5000 K, held it at 3200 K for 4.5 ps, cooled it to 1400 K in 9 ps and then to 100 K, and relaxed it. r²SCAN at 500 eV (PAW, Γ point, dipole correction) then relaxed it for up to 12 steps, towards 0.12 eV/Å. Atoms tagged 0 stayed where the potentials put them, and those tagged 2 moved as one body. The undoped stacks' and crystalline oxides' values were calculated beforehand in the DFT code, with the same PAW files. A threshold shift is the vacuum step of a blank, which is the same stack with a layer of HfO₂, less this stack's.", "check_against_measurements": "This method missed its check: for six elements, differences between mean shifts were 0.32 V off, where 0.25 was allowed and predicting no change gives 0.44. That supports a large change's direction, and not its size. The other quantities are unchecked. Measured with Al alone, in other stacks: +40 mV for each 10¹⁴/cm² (Suarez-Segovia et al., IEEE Electron Device Letters), and +0.12 V for 0.56 nm of its oxide (Zheng et al., IEEE Transactions on Electron Devices, 2022). No measured shift was compared for V.", "limits": "There is no silicon channel, gate metal or fixed charge, and the layer was put at the interface by hand. The potentials have no explicit long-range electrostatics. PET-MAD's energies favour large dipoles more than r²SCAN's do, so it probably exaggerates differences between layers. The slab's free faces can set its gap. The melt's height is fixed by an assumed volume for each oxide, which the added thickness mostly repeats.", "note": "This is one small glass. Its step scatters from glass to glass by 0.6 to 1.2 V, depending on the layer, so only the mean of many is a prediction. A state's shares are as the DFT code divides it among the atoms, and another division would give other shares.", "zero_of_the_shifts": "The blank only adds HfO₂ to HfO₂, which should shift nothing, yet its vacuum step lies 0.26 ± 0.05 V from that of the stack with no layer, for an unknown cause. So the zero of these shifts is unsure by about that much, and those from the blank were mostly more negative than the measured ones.", "threshold_shift_of_all_cells_V": {"mean": 0.284, "standard_error": 0.077, "cells": 127, "mean_from_the_stack_with_no_layer": 0.555}, "r2SCAN": {"vacuum_step_hafnia_less_silica_eV": -1.754, "slab_gap_eV": 1.854, "highest_filled_state_shares": {"Si": 0.01, "O": 0.95, "Hf": 0.01, "Al": 0.04, "V": 0.0}, "lowest_empty_state_shares": {"Si": 0.0, "O": 0.25, "Hf": 0.04, "Al": 0.0, "V": 0.71}, "threshold_shift_V": 0.593, "largest_force_left_eV_per_angstrom": 0.123, "dopants": {"Al": {"effective_coordination_number": 4.45, "oxygen_bond_angstrom": 1.815, "share_of_its_oxygens_on_Si": 0.41, "share_of_its_oxygens_on_Hf": 0.55}, "V": {"effective_coordination_number": 4.34, "oxygen_bond_angstrom": 1.752, "share_of_its_oxygens_on_Si": 0.2, "share_of_its_oxygens_on_Hf": 0.8}}, "Si_O_Si_bridges": 42, "oxygens_on_one_Si": 12, "O_O_bonds": 0}, "structure_from_the_learned_potentials": {"cell_angstrom": [10.5, 10.5, 29.0], "elements": "Si Si O O Si O Si O Si Si O O O O O O Si O O Si O O Si O O O O O Si O O O O Si O O Si Si O O Si O Si Si O O Si Si O O O O O O Si O O O O O O O Si O O Si O Si Si O O Si O O O O O O Hf O Hf O O O Hf O O O O O O O Hf O O Hf O O O Hf O Hf Hf Hf Hf O Hf O Hf Hf O Hf O O O O O Hf O O Hf Hf O O Hf Hf O O O O O O O O O Hf Hf O O O Hf O Hf Hf Al O O O Al V O O Al Al Al O O O O O V O O Al O O", "tags": "0101000011100001110111100100111111100110000111000101011000111001111011102221111221112111112212221111212212212112212121122121211112111222112111121111111111111111111111", "positions_angstrom": [[4.026, 0.804, 6.102], [8.848, 4.419, 10.506], [7.85, 9.579, 5.256], [8.099, 5.788, 9.964], [6.425, 9.243, 6.014], [7.815, 1.216, 8.47], [9.622, 6.257, 5.931], [5.628, 2.714, 8.749], [5.003, 7.858, 10.742], [2.782, 2.516, 10.568], [2.199, 5.657, 11.865], [0.784, 2.546, 5.411], [5.471, 4.987, 5.462], [0.204, 5.222, 5.231], [9.85, 6.064, 7.55], [6.194, 7.599, 9.675], [6.91, 2.063, 9.522], [2.116, 9.917, 9.535], [6.724, 6.075, 7.523], [6.744, 6.173, 9.156], [10.201, 4.401, 9.6], [3.566, 3.834, 10.077], [2.112, 4.336, 12.828], [9.876, 7.841, 5.584], [8.093, 5.905, 5.422], [4.896, 9.433, 11.059], [2.8, 4.302, 5.35], [1.184, 4.244, 7.424], [6.291, 6.509, 13.204], [6.382, 1.102, 10.706], [1.513, 6.189, 9.242], [1.979, 1.966, 9.274], [8.425, 10.111, 12.494], [4.734, 4.027, 9.016], [5.659, 5.122, 9.69], [3.598, 0.368, 7.635], [8.024, 10.09, 8.379], [2.194, 6.705, 10.631], [5.264, 7.0, 12.096], [4.524, 2.376, 5.946], [1.084, 0.961, 5.714], [5.212, 10.276, 5.629], [9.383, 9.387, 5.826], [8.984, 9.377, 11.152], [9.142, 4.218, 12.091], [3.824, 1.358, 10.944], [1.238, 4.073, 5.812], [2.177, 0.593, 8.424], [4.113, 4.438, 7.603], [7.196, 10.352, 14.885], [6.049, 7.687, 5.615], [3.651, 7.215, 10.158], [2.629, 0.649, 5.233], [8.055, 9.458, 9.856], [8.465, 0.423, 13.89], [6.734, 9.429, 7.616], [9.28, 9.691, 7.431], [1.032, 0.646, 7.302], [7.866, 3.196, 10.115], [1.923, 3.058, 11.811], [1.417, 8.012, 11.153], [10.432, 10.447, 5.133], [4.257, 4.004, 6.045], [5.18, 0.681, 13.047], [6.742, 4.992, 13.032], [1.375, 9.61, 10.957], [10.34, 10.068, 10.68], [0.467, 5.274, 8.444], [5.075, 0.495, 11.473], [8.475, 3.878, 15.048], [1.797, 10.361, 12.303], [6.55, 6.152, 5.929], [5.463, 9.813, 23.056], [7.928, 8.394, 21.713], [2.913, 9.936, 23.169], [0.88, 4.377, 13.845], [1.584, 4.796, 17.659], [9.658, 2.805, 18.104], [2.682, 3.079, 17.82], [10.436, 9.964, 23.212], [9.764, 1.39, 22.859], [0.341, 8.305, 13.836], [0.166, 8.239, 21.111], [9.026, 7.88, 18.811], [9.532, 4.727, 22.726], [8.824, 8.614, 15.139], [1.89, 9.921, 15.289], [8.773, 5.226, 18.27], [4.288, 3.013, 18.963], [0.158, 4.804, 21.015], [3.024, 6.594, 23.096], [7.953, 4.542, 21.542], [5.955, 1.391, 18.846], [0.528, 3.053, 23.005], [8.397, 6.419, 23.187], [6.684, 9.998, 21.486], [4.441, 1.039, 15.541], [3.595, 3.424, 16.172], [5.373, 4.98, 21.098], [4.522, 5.087, 15.444], [5.492, 1.338, 21.25], [4.764, 8.261, 18.83], [4.168, 8.276, 22.607], [1.858, 3.049, 21.48], [0.314, 1.156, 18.714], [2.68, 8.303, 21.193], [1.569, 10.0, 21.562], [6.03, 4.733, 17.034], [4.22, 1.09, 22.86], [0.15, 9.046, 15.785], [7.953, 6.767, 16.457], [9.59, 8.069, 22.764], [0.337, 6.479, 23.068], [4.042, 6.278, 18.728], [2.758, 4.841, 21.252], [0.749, 7.557, 16.992], [5.745, 1.78, 23.867], [6.732, 8.293, 15.52], [9.356, 6.174, 13.95], [8.615, 2.999, 23.568], [6.894, 6.368, 21.669], [0.058, 4.604, 18.945], [8.003, 0.909, 22.138], [6.891, 3.291, 19.116], [4.287, 4.977, 22.761], [5.433, 4.75, 19.055], [5.628, 2.971, 14.549], [1.917, 1.286, 17.524], [7.076, 0.002, 19.592], [3.444, 3.054, 22.93], [0.087, 1.224, 21.059], [5.643, 6.614, 14.728], [7.695, 1.833, 13.611], [5.516, 6.806, 23.043], [2.698, 1.185, 21.338], [1.651, 6.504, 21.498], [7.794, 3.503, 17.181], [5.284, 8.42, 20.817], [5.976, 4.332, 23.547], [1.334, 10.067, 19.57], [3.518, 10.101, 16.534], [1.229, 6.54, 19.355], [0.498, 8.4, 18.842], [6.805, 2.847, 22.628], [3.721, 2.503, 14.626], [4.596, 10.362, 18.345], [10.027, 0.45, 14.424], [3.261, 6.245, 16.17], [2.404, 6.569, 17.664], [9.289, 7.735, 13.482], [6.422, 8.096, 17.705], [9.19, 7.852, 11.704], [9.694, 4.474, 13.747], [1.374, 0.486, 13.862], [7.164, 3.511, 13.847], [3.513, 4.231, 13.734], [2.185, 1.909, 14.24], [1.323, 2.958, 19.483], [2.877, 8.404, 17.992], [7.295, 7.759, 13.505], [7.863, 6.89, 18.116], [4.872, 8.948, 15.823], [10.244, 10.037, 17.599], [5.951, 1.125, 14.541], [6.904, 1.762, 17.091], [6.754, 6.38, 19.541]]}, "structure_after_r2SCAN": {"cell_angstrom": [10.5, 10.5, 29.0], "elements": "Si Si O O Si O Si O Si Si O O O O O O Si O O Si O O Si O O O O O Si O O O O Si O O Si Si O O Si O Si Si O O Si Si O O O O O O Si O O O O O O O Si O O Si O Si Si O O Si O O O O O O Hf O Hf O O O Hf O O O O O O O Hf O O Hf O O O Hf O Hf Hf Hf Hf O Hf O Hf Hf O Hf O O O O O Hf O O Hf Hf O O Hf Hf O O O O O O O O O Hf Hf O O O Hf O Hf Hf Al O O O Al V O O Al Al Al O O O O O V O O Al O O", "tags": "0101000011100001110111100100111111100110000111000101011000111001111011102221111221112111112212221111212212212112212121122121211112111222112111121111111111111111111111", "positions_angstrom": [[4.026, 0.804, 6.102], [8.793, 4.483, 10.481], [7.85, 9.579, 5.256], [8.077, 5.848, 9.951], [6.425, 9.243, 6.014], [7.815, 1.216, 8.47], [9.622, 6.257, 5.931], [5.628, 2.714, 8.749], [4.963, 7.97, 10.559], [2.807, 2.54, 10.593], [2.147, 5.719, 11.74], [0.784, 2.546, 5.411], [5.471, 4.987, 5.462], [0.204, 5.222, 5.231], [9.85, 6.064, 7.55], [6.182, 7.639, 9.567], [6.924, 2.083, 9.492], [2.175, 9.884, 9.474], [6.724, 6.075, 7.523], [6.721, 6.197, 9.13], [10.209, 4.466, 9.682], [3.569, 3.852, 10.067], [2.118, 4.421, 12.715], [9.876, 7.841, 5.584], [8.093, 5.905, 5.422], [4.78, 9.556, 10.69], [2.8, 4.302, 5.35], [1.184, 4.244, 7.424], [6.278, 6.909, 13.16], [6.422, 1.152, 10.694], [1.469, 6.279, 9.176], [2.027, 1.932, 9.32], [8.653, 10.136, 12.448], [4.741, 4.036, 9.011], [5.667, 5.131, 9.699], [3.598, 0.368, 7.635], [8.024, 10.09, 8.379], [2.189, 6.784, 10.539], [5.272, 7.302, 12.002], [4.524, 2.376, 5.946], [1.084, 0.961, 5.714], [5.212, 10.276, 5.629], [9.383, 9.387, 5.826], [9.052, 9.405, 11.056], [8.818, 4.321, 12.155], [3.9, 1.508, 11.154], [1.238, 4.073, 5.812], [2.177, 0.593, 8.424], [4.113, 4.438, 7.603], [7.376, 10.594, 14.808], [6.049, 7.687, 5.615], [3.655, 7.213, 10.027], [2.629, 0.649, 5.233], [8.007, 9.481, 9.862], [8.634, 0.583, 13.763], [6.734, 9.429, 7.616], [9.28, 9.691, 7.431], [1.032, 0.646, 7.302], [7.878, 3.232, 10.07], [1.85, 3.129, 11.736], [1.506, 8.098, 11.158], [10.432, 10.447, 5.133], [4.257, 4.004, 6.045], [5.419, 0.287, 12.929], [6.506, 5.318, 13.269], [1.398, 9.674, 10.876], [10.374, 10.067, 10.472], [0.467, 5.274, 8.444], [5.12, 0.474, 11.387], [8.478, 4.005, 14.84], [1.768, 10.568, 12.14], [6.55, 6.152, 5.929], [5.628, 10.143, 22.729], [8.094, 8.724, 21.387], [3.078, 10.267, 22.842], [0.884, 4.475, 13.731], [1.77, 5.076, 17.321], [9.811, 3.059, 17.785], [2.857, 3.4, 17.476], [10.601, 10.294, 22.886], [9.93, 1.72, 22.533], [0.462, 8.457, 13.623], [0.353, 8.556, 20.791], [9.366, 8.066, 18.522], [9.696, 5.058, 22.4], [8.976, 8.863, 14.965], [2.047, 10.128, 15.04], [8.977, 5.461, 17.917], [4.391, 3.433, 18.698], [0.319, 5.114, 20.687], [3.189, 6.924, 22.77], [8.118, 4.872, 21.216], [6.041, 1.755, 18.612], [0.693, 3.383, 22.679], [8.562, 6.75, 22.86], [6.849, 10.328, 21.16], [4.623, 1.203, 15.255], [3.955, 3.643, 15.915], [5.52, 5.336, 20.764], [4.757, 5.341, 15.068], [5.657, 1.668, 20.924], [4.952, 8.717, 18.381], [4.333, 8.606, 22.281], [2.022, 3.379, 21.154], [0.471, 1.45, 18.386], [2.845, 8.633, 20.867], [1.734, 10.33, 21.236], [6.183, 5.007, 16.698], [4.384, 1.42, 22.533], [0.332, 9.212, 15.54], [8.028, 7.003, 16.188], [9.755, 8.399, 22.438], [0.502, 6.81, 22.742], [4.288, 6.714, 18.325], [2.923, 5.172, 20.926], [0.94, 7.72, 16.688], [5.91, 2.11, 23.541], [6.881, 8.607, 15.474], [9.443, 6.356, 13.895], [8.78, 3.33, 23.242], [7.059, 6.698, 21.343], [0.249, 4.905, 18.623], [8.168, 1.24, 21.812], [7.013, 3.628, 18.854], [4.452, 5.307, 22.435], [5.59, 5.117, 18.713], [5.713, 2.995, 13.967], [2.098, 1.587, 17.181], [7.188, 0.341, 19.263], [3.609, 3.384, 22.604], [0.239, 1.569, 20.737], [5.587, 7.197, 14.629], [7.842, 1.94, 13.347], [5.681, 7.136, 22.717], [2.863, 1.515, 21.012], [1.816, 6.834, 21.172], [7.928, 3.751, 16.916], [5.456, 8.759, 20.461], [6.141, 4.663, 23.221], [1.529, 10.431, 19.27], [3.545, 10.514, 16.362], [1.467, 6.791, 19.054], [0.833, 8.691, 18.546], [6.97, 3.177, 22.302], [3.913, 2.717, 14.378], [4.568, 10.832, 18.212], [10.189, 0.7, 14.276], [3.419, 6.399, 15.816], [2.595, 6.858, 17.285], [9.382, 7.903, 13.357], [6.851, 8.518, 17.623], [9.277, 7.877, 11.575], [9.714, 4.659, 13.704], [1.475, 0.744, 13.698], [7.299, 3.684, 13.434], [3.566, 4.4, 13.512], [2.354, 2.116, 14.113], [1.49, 3.249, 19.143], [2.906, 8.748, 17.721], [7.421, 8.013, 13.378], [8.121, 7.162, 17.868], [5.011, 9.186, 16.208], [10.48, 10.271, 17.314], [6.111, 1.24, 14.21], [6.954, 2.068, 16.841], [7.033, 6.608, 19.237]]}, "run_times": ["melt and quench of 2 cells with the learned potential PET-MAD, 64 runs (166 atoms): 2,394 to 5,449 s each on 4 vCPUs (AMD EPYC, Intel Xeon).", "r²SCAN relaxation, 128 runs (166 atoms): 111 to 646 s each on 16 vCPUs (AMD EPYC, Intel Xeon).", "HSE06 single point, 4 runs (166 atoms): 408 to 1,117 s each on 16 vCPUs (AMD EPYC, Intel Xeon)."]}